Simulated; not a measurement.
{"formula": "RbAgCdSe2", "space_group": "Cmme", "property": "spin–orbit splittings at the band edges", "method": {"name": "r²SCAN with spin–orbit coupling", "program": "dft", "known_error": "In our tests on 11 semiconductors with no atom heavier than tellurium, r²SCAN's split-off energies were typically 5% under the measured ones (in Carrier and Wei, arXiv:cond-mat/0403409), while its gaps are usually too narrow, and its spin splittings have had only one test against measurement (Sakano et al., arXiv:1205.3005)."}, "notes": ["The bands, and so the gap, were made self-consistent with spin–orbit coupling, with no atom moved.", "The crystal has an inversion, which with time reversal keeps every level twofold, so no band's spins are split.", "Coordinates of k are in the reciprocal axes of the conventional cell.", "The remaining notes are on the crystal's structure and ground state.", "r²SCAN+rVV10 puts Cu's and Ag's filled d levels too high, so such a compound's gap is typically 0.6 to 1.1 eV too narrow, and can close."], "values": {"r²SCAN_gap_without_the_coupling_eV": 1.87, "r²SCAN_gap_with_the_coupling_eV": 1.86, "valence_top_at": "zone-boundary point k = (0, 0, 0.5)", "conduction_bottom_at": "Γ", "valence_spin_splitting_meV": 0, "valence_spin_splitting_coefficient_α_eV_Å": 0, "conduction_spin_splitting_meV": 0, "conduction_spin_splitting_coefficient_α_eV_Å": 0}, "structure": {"cell": {"a": 6.336, "b": 14.398, "c": 6.259}, "sites": [["Rb", "4g", 0, 0.25, 0.2348], ["Ag", "4c", 0, 0, 0], ["Cd", "4b", 0.25, 0, 0.5], ["Se", "8m", 0, 0.1195, 0.7166]], "relaxed_in": "r²SCAN+rVV10", "starting_structure": "a calculated one, made by putting other elements into a structure from the Materials Project or the Crystallography Open Database and relaxing it with the learned potential PET-OMat"}, "ground_state": {"method": "r²SCAN+rVV10", "program": "dft", "energy_above_hull_meV_per_atom": 22, "magnetic_order": "none"}, "notes_on_the_results": {"notes": ["Without the coupling, neither edge is a threefold level that lies clear of the other bands, so no split-off energy is given."]}, "run_times": {"this_property": ["r²SCAN single point, 2 runs (10 atoms): 20 s (36 k-points) and 42 s (144 k-points) on 4 vCPUs (Intel Xeon).", "r²SCAN single point with band energies, 2 runs (10 atoms, 36 k-points): 20 s (bands at 15 k-points) and 35 s (bands at 64 k-points) on 4 vCPUs (Intel Xeon).", "r²SCAN+SOC single point with band energies (10 atoms, 36 k-points, with a search for the band edges over many further k-points): 15 s on 16 vCPUs (Intel Xeon).", "Together these used 12 vCPU-minutes."]}}